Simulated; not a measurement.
{"formula": "Mn2MoGa", "space_group": "P4/mmm", "property": "Bader charges", "method": {"name": "r²SCAN, with Bader's analysis of the density", "program": "our DFT code", "known_error": "In our tests on over 100 crystals, our DFT code's and VASP's mean charges of an element differed by 0.01 e in the median, and by about 0.3 e at most, in perchlorates, where our DFT code's match a calculation with all the electrons."}, "notes": ["A Bader charge is not an oxidation state: in a salt it's usually smaller, and in an alloy it also counts how the atoms share the space.", "Our own script averages the atoms' charges, and gives any maximum of the density on a bond between two like atoms of a non-metal or metalloid to those atoms.", "Electrons between the atoms, as in an electride, count as an atom's unless the density has a maximum there.", "The remaining notes are on the crystal's structure and ground state.", "r²SCAN can give a metal moments that are too large, or that the real one lacks, and can choose the wrong order.", "r²SCAN's large moments on Mn made several metals' volumes over 5% too large in our tests."], "caution": "The crystal's structure or ground state is in some doubt; see the notes after the results.", "values": {"mean_charges_e": {"Mn": 0.27, "Mo": -0.09, "Ga": -0.44}, "mean_basin_volumes_Å3": {"Mn": 12.4, "Mo": 16.9, "Ga": 16.3}}, "structure": {"cell": {"a": 3.164, "c": 5.806}, "sites": [["Mn", "2g", 0, 0, 0.2464], ["Mo", "1c", 0.5, 0.5, 0], ["Ga", "1d", 0.5, 0.5, 0.5]], "relaxed_in": "r²SCAN", "starting_structure": "a calculated one from the Alexandria database"}, "ground_state": {"method": "r²SCAN", "program": "our DFT code", "energy_above_hull_meV_per_atom": 119, "magnetic_order": "ferrimagnetic"}, "notes_on_the_results": {"notes": ["The remaining notes are on the crystal's structure and ground state.", "Another structure of this formula, one built by analogy in space group Fm-3m, lies 11 meV per atom below the crystal."]}, "run_times": {"this_property": ["Our DFT code, r²SCAN single point with Bader charges (4 atoms, 3,888 k-points, spin-polarised): 35 s on 4 vCPUs (AMD EPYC)."]}}